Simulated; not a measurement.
{"formula": "BeCdSn2As4", "space_group": "I-42m", "property": "second-order optical susceptibility", "method": {"name": "r²SCAN perturbation theory to third order, for the electrons at low frequency with the ions held, on the structure from r²SCAN+rVV10", "program": "The DFT code, with our own scripts for the figures over directions", "known_error": "The error of these figures isn't known, since our tests against measurement counted no such run."}, "notes": ["The response has local fields but no excitons, and keeps r²SCAN's own gap, which is about 0.3 eV on its k-mesh, though a mesh can miss the band edges.", "A direction in square brackets is a lattice vector's.", "The values leave out spin–orbit coupling.", "The remaining notes are on the crystal's structure and ground state.", "With spin–orbit coupling a gap in r²SCAN+rVV10 is usually too narrow, so it needn't be nearer the real one than the gap without."], "caution": "Some of these results are doubtful; see the notes after them.", "structure": {"cell": {"a": 5.879, "c": 11.437}, "sites": [["Be", "2a", 0, 0, 0], ["Cd", "2b", 0, 0, 0.5], ["Sn", "4d", 0, 0.5, 0.25], ["As", "8i", 0.2242, 0.2242, 0.1113]], "relaxed_in": "r²SCAN+rVV10", "starting_structure": "a calculated one from the Alexandria database"}, "values": {"powder_d_pm_per_V": null, "largest_d_with_pump_and_harmonic_polarised_alike_pm_per_V": null}, "ground_state": {"method": "r²SCAN+rVV10", "program": "dft", "energy_above_hull_meV_per_atom": 10, "magnetic_order": "none"}, "notes_on_the_results": {"notes": ["This run failed a check, so its figures are only in these notes, as calculated, and aren't given as values. In r²SCAN+rVV10 the least direct gap is only 0.33 eV, under our limit of 0.7 eV, below which a response of third order depends strongly on the gap, and may not be converged.", "d = χ⁽²⁾/2 in pm/V, with x, y and z along a, b and c: d₁₄ = +278, and symmetry gives the rest.", "Kurtz and Perry's root mean square over orientations, as for a powder, is 235 pm/V. With the pump and its harmonic polarised alike, d reaches 321 pm/V, along [221].", "The electrons' refractive index at low frequency is 3.712 for light polarised across c and 3.684 along it. Miller's ratio, the powder's d over the cube of the mean susceptibility of 12.7, is 0.114 pm/V. The run bounds its own numerical error at 0.62 pm/V in an entry of d.", "The remaining notes are on the crystal's structure and ground state.", "In r²SCAN+rVV10, a gap as narrow as this crystal's is often half the real one, or less."]}, "run_times": {"this_property": ["r²SCAN DFPT Raman tensors and χ⁽²⁾ with their ground state (8 atoms, 4×4×4 k-mesh, 9×9×9 k-mesh for the density and further k-points of its own for the field's response): 12 min on 16 vCPUs (AMD EPYC)."]}}